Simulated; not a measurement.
{"formula": "NiPtAu2", "space_group": "R3m", "property": "relaxed structure and formation energy", "method": {"name": "r²SCAN", "program": "dft", "known_error": "On magnetic metals in our tests, it missed measured formation enthalpies by 0.08 eV per atom and volumes by 2% on average. Its competing phases and elements may have used any of our builds. Put on one zero, their energies agreed within 0.13 meV per atom in nine of ten, but about one magnetic run in fifty ended in another state."}, "notes": ["A learned potential took the relaxation's first steps, and DFT finished it. No distortion of lower symmetry was looked for, except any that an order of spins or orbitals brings, so the crystal may be unstable against one.", "The values with spin–orbit coupling rest on a further run, with no atom moved and the spins started along c. All the others leave it out.", "The hull is built from a list of measured and predicted phases of these elements, in the same method. Most of those were relaxed by a learned potential and then loosely by DFT, which in a few left the potential's cell as it was.", "In our tests the cohesive energies of 22 transition metals missed by 0.4 eV per atom on average, and a compound carries its elements' errors in proportion.", "The states at the Fermi level are averaged over about 0.1 eV.", "A label such as Au1 counts that element's sites, in the structure's order.", "The formation energy is relative to ferromagnetic fcc Ni, fcc Pt and fcc Au.", "Our list of phases has no other structure of this formula, so none was compared.", "r²SCAN can give a metal moments that are too large, or that the real one lacks, and can choose the wrong order."], "structure": {"cell": {"a": 2.815, "c": 27.182}, "sites": [["Ni", "3a", 0, 0, 0], ["Pt", "3a", 0, 0, 0.2609], ["Au", "3a", 0, 0, 0.504], ["Au", "3a", 0, 0, 0.7444]], "relaxed_in": "r²SCAN", "before_relaxation": {"source": "a calculated one from the Alexandria database", "space_group": "R3m", "cell": {"a": 2.818, "c": 27.719}, "sites": [["Ni", "3a", 0, 0, 0], ["Pt", "3a", 0, 0, 0.2602], ["Au", "3a", 0, 0, 0.5044], ["Au", "3a", 0, 0, 0.7447]]}}, "values": {"formation_energy_eV_per_atom": 0.011, "energy_above_hull_meV_per_atom": 77, "cohesive_energy_eV_per_atom": 4.28, "band_gap_eV": 0.0, "states_at_fermi_level_per_eV_per_atom": 0.42, "unenhanced_sommerfeld_coefficient_mJ_per_K2_per_mol_of_atoms": 0.99, "density_g_per_cm3": 17.3, "volume_Å3_per_atom": 15.54, "magnetic_order": "antiferromagnetic", "kind_of_order_is_decided_in_this_method": true, "net_moment_μB_per_formula_unit": 0.0, "formation_energy_with_spin_orbit_eV_per_atom": 0.012, "band_gap_with_spin_orbit_eV": 0.0, "states_at_fermi_level_with_spin_orbit_per_eV_per_atom": 0.47, "dimensions_of_bonding": 3, "is_polar": true, "nearest_neighbours_Å": {"Ni–Pt": 2.55, "Ni–Au": 2.67, "Au–Au": 2.81}, "neighbours": {"Ni": "3 Pt at 2.55 Å, 3 Au at 2.67 Å and 6 Ni at 2.81 Å [cuboctahedron]", "Pt": "3 Ni at 2.55 Å, 6 Pt at 2.81 Å and 3 Au at 2.94 Å [cuboctahedron]", "Au1": "9 Au (6 at 2.81 and 3 at 3.00 Å) and 3 Pt at 2.94 Å [cuboctahedron]", "Au2": "3 Ni at 2.67 Å and 9 Au (6 at 2.81 and 3 at 3.00 Å) [cuboctahedron]"}, "lowest_mixture_of_other_formulas": [{"formula": "NiPt", "space_group": "P4/mmm", "share_of_atoms": 0.5, "formation_energy_eV_per_atom": -0.132, "structure_is_from": "the Materials Project"}, {"formula": "Au", "share_of_atoms": 0.5}], "energy_above_that_mixture_meV_per_atom": 77}, "run_times": {"relaxation_and_ground_state": ["The learned potential PET-OMat, first guess at the structure, which DFT may not use (4 atoms): 8 s on 4 vCPUs (AMD EPYC).", "r²SCAN single point, 8 runs: from 11 s (4 atoms, 128 k-points, spin-polarised) to 39 s (4 atoms, 1,600 k-points, spin-polarised, light settings) on 4 vCPUs (Intel Xeon), summing to 3.4 min.", "r²SCAN single point, 5 runs (spin-polarised): from 24 s (16 atoms, 200 k-points, light settings) to 1.9 min (16 atoms, 400 k-points, light settings) on 16 vCPUs, summing to 4.4 min.", "r²SCAN relaxation (4 atoms, 675 k-points, spin-polarised, 5 steps): 37 s on 4 vCPUs (Intel Xeon).", "r²SCAN relaxation, 3 runs (spin-polarised): from 22 s (8 atoms, 338 k-points, 4 steps) to 55 s (8 atoms, 1,728 k-points, 5 steps) on 16 vCPUs (Intel Xeon), summing to 1.8 min.", "r²SCAN single point with band energies (8 atoms, 1,728 k-points, bands at 179 k-points, spin-polarised): 57 s on 16 vCPUs (Intel Xeon).", "r²SCAN single point with density of states (8 atoms, 196 k-points, 1,568-point k-mesh for the density of states, spin-polarised): 19 s on 16 vCPUs (Intel Xeon).", "r²SCAN+SOC single point with density of states (8 atoms, 196 k-points, 1,568-point k-mesh for the density of states): 57 s on 16 vCPUs (Intel Xeon).", "Together these used 2.5 vCPU-hours."]}}